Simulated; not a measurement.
{"formula": "YbHgSn", "space_group": "P6_3mc", "property": "Mössbauer parameters", "of": {"nucleus": "119Sn"}, "method": {"name": "r²SCAN", "program": "dft", "known_error": "In our tests its isomer shifts missed 27 measured ones by 0.12 mm/s on average, and its splittings were typically a quarter off, and too large for tin(II)."}, "notes": ["The parameters are for atoms at rest. Velocities are for the γ ray of 23.87 keV. The splitting has the sign of eQVzz, for the excited level's tabulated quadrupole moment Q of −132 mb (Stone, IAEA, INDC(NDS)-0833, 2021).", "The isomer shift is against CaSnO₃ or SnO₂, from the density at the nucleus by a straight line that is fitted to the measured shifts of 27 sites. How well it ranks similar crystals hasn't been tested.", "Spin–orbit coupling is left out, which can move the gradients at and beside Yb, Hg and Sn. In our tests it moved some heavy elements' by next to nothing, and Bi's in Bi₂Se₃ by over half.", "The remaining notes are on the crystal's structure and ground state.", "r²SCAN binds trivalent Yb too weakly, by about 0.6 eV for each Yb atom beyond its usual error, and divalent YbCl₂ by 0.4, in our tests against measurement. It also puts Yb's filled 4f levels too high, which narrows the gap of a compound of divalent Yb or closes it."], "caution": "The crystal's structure or ground state is in some doubt; see the notes after the results.", "structure": {"cell": {"a": 4.826, "c": 7.649}, "sites": [["Yb", "2a", 0, 0, 0], ["Hg", "2b", "1/3", "2/3", 0.1843], ["Sn", "2b", "1/3", "2/3", 0.7825]], "relaxed_in": "r²SCAN", "starting_structure": "a calculated one from the Materials Project"}, "values": {"sites": {"Sn": {"isomer_shift_mm_per_s": 1.9, "quadrupole_splitting_mm_per_s": -0.23, "Vzz_1e21_V_per_m2": 2.76, "asymmetry": 0, "Vzz_axis": "along c (towards a neighbouring Hg)"}}}, "ground_state": {"method": "r²SCAN", "program": "dft", "energy_above_hull_meV_per_atom": 0, "magnetic_order": "none"}, "notes_on_the_results": {"notes": ["By Löwdin's projections, Sn's valence shell holds 1.37 s and 3.29 p electrons, of which the p orbital along the axis of Vzz holds 1.06 electrons, and the two across it 1.11 each on average. These counts move charge from anions to cations, so they compare only between sites with like neighbours, and to about 0.03 electron. In our tests an imbalance of under 0.2 electron followed the gradient poorly. In a few test crystals an s electron was worth about +3.6 mm/s of shift, and a p electron −0.4.", "The remaining notes are on the crystal's structure and ground state.", "Learned potentials relaxed some other structures of this formula and put them higher, and DFT didn't calculate them, so one may still be lower.", "Spin–orbit coupling takes the ground state's density of states at the Fermi level from 0.23 to 0.44 per eV per atom."]}, "run_times": {"this_property": ["r²SCAN single point with electric field gradients (6 atoms, 3,179 k-points): 18 s on 16 vCPUs (AMD EPYC).", "r²SCAN single point with electric field gradients (6 atoms, 1,521 k-points): 44 s on 4 vCPUs (AMD EPYC).", "r²SCAN single point (6 atoms, 700 k-points): 34 s on 4 vCPUs (AMD EPYC).", "Together these used 10 vCPU-minutes."]}}